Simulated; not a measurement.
{"formula": "YPd2Si2", "space_group": "I4/mmm", "property": "surface energy and work function", "of": {"face": "(1 0 1)", "termination": "half a plane of Y, with Pd at 0.95 Å beneath it as cut"}, "method": {"name": "r²SCAN on a slab", "program": "dft", "known_error": "In our r²SCAN tests, work functions were 0.2 eV too low on average and up to 0.7 (37 faces of 16 crystals), and five elements' mean surface energies within 21% of measurement; compounds' are untested."}, "notes": ["The surface stress is rough: in our test on one face of a metal, it went from 0.8 to 1.9 N/m with the mesh and the thickness.", "The cut leaves half of one plane on each side, and a face that ends in a whole plane can have very different values.", "The cut breaks 18.0 Y–Pd (3.23 Å), 18.0 Y–Si (3.15 Å), 9.0 Pd–Pd (2.93 Å) and 9.0 Pd–Si (2.45 Å) bonds per nm², for the two new faces together.", "The slab is bare and stoichiometric. A learned potential (PET-OMat) chose its cut and starting positions, from which r²SCAN relaxed it. A reconstruction may have been missed, and no other thickness was tried."], "structure": {"cell": {"a": 4.137, "c": 9.916}, "sites": [["Y", "2a", 0, 0, 0], ["Pd", "4d", 0, 0.5, 0.25], ["Si", "4e", 0, 0, 0.3828]], "relaxed_in": "r²SCAN", "starting_structure": "a calculated one from the Materials Project", "slab": {"atoms": 40, "thickness_A": 15.3, "surface_cell": {"a": 4.14, "b": 10.74, "gamma": 90.0}}}, "values": {"surface_energy_J_per_m2": 1.66, "work_function_eV": 3.44, "tensile_surface_stress_averaged_over_directions_N_per_m": 0.8, "outer_atoms_move_out_from_slab_middle_A": {"Y": -0.36}}, "ground_state": {"method": "r²SCAN", "program": "dft", "energy_above_hull_meV_per_atom": 0, "magnetic_order": "none"}, "notes_on_the_results": {"notes": ["Another cut of this face gives 1.66 J/m², as the mean of its two sides."]}, "run_times": {"this_property": ["The learned potential PET-OMat, first guess at the structure, which DFT may not use (5 atoms): 10 s on 4 vCPUs (AMD EPYC).", "The learned potential PET-OMat, screening and relaxations of candidate slabs, 3 runs (at most 112 atoms): from 23 s (1 face) to 82 s (12 faces) on 16 vCPUs (Intel Xeon), summing to 2.1 min.", "r²SCAN relaxation in a fixed cell, 6 runs (cell with vacuum): from 14 s (15 atoms, 81 k-points, 4 steps) to 57 s (40 atoms, 36 k-points, 5 steps) on 16 vCPUs (AMD EPYC), summing to 3.9 min.", "r²SCAN single point, 8 runs: from 19 s (10 atoms, 1,372 k-points) to 68 s (40 atoms, 84 k-points, cell with vacuum) on 16 vCPUs (AMD EPYC), summing to 5.5 min.", "r²SCAN single point, 4 runs: from 15 s (5 atoms, 14×14×14 k-mesh) to 65 s (5 atoms, 2,548 k-points) on 4 vCPUs (AMD EPYC), summing to 2.9 min.", "Together these used 3.3 vCPU-hours.", "These runs were for 6 cuts of its faces together."]}}